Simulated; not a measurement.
{"formula": "Sr5Ca3", "space_group": "P4/mmm", "property": "electric field gradients and quadrupole couplings", "method": {"name": "r²SCAN", "program": "dft", "known_error": "In our tests on 74 crystals, 83 quadrupole couplings of various elements lay typically 10% from the measured ones, and within 25% four times in five, though small ones can be far off."}, "notes": ["The gradients are for atoms at rest. Vzz is the tensor's principal value of largest size. A coupling is the size of eQVzz/h, for the isotope's tabulated quadrupole moment Q (Stone, IAEA, INDC(NDS)-0833, 2021). A site's number counts its element's sites in the structure's order."], "caution": "Some of these results are doubtful; see the notes after them.", "structure": {"cell": {"a": 4.193, "c": 23.388}, "sites": [["Sr", "1a", 0, 0, 0], ["Sr", "2g", 0, 0, 0.2434], ["Sr", "2h", 0.5, 0.5, 0.3782], ["Ca", "1b", 0, 0, 0.5], ["Ca", "2h", 0.5, 0.5, 0.1213]], "relaxed_in": "r²SCAN", "starting_structure": "a calculated one from the Alexandria database"}, "values": {"sites": {"Sr1": {"Vzz_1e21_V_per_m2": -0.58, "asymmetry": 0.0, "isotope": "87Sr", "quadrupole_coupling_size_MHz": 4.26, "highest_NQR_line_MHz": 0.711}, "Sr2": {"Vzz_1e21_V_per_m2": -0.61, "asymmetry": 0.0, "isotope": "87Sr", "quadrupole_coupling_size_MHz": 4.5, "highest_NQR_line_MHz": 0.749}, "Sr3": {"Vzz_1e21_V_per_m2": -0.52, "asymmetry": 0.0, "isotope": "87Sr", "quadrupole_coupling_size_MHz": 3.86, "highest_NQR_line_MHz": 0.644}, "Ca1": {"Vzz_1e21_V_per_m2": 0.19, "asymmetry": 0.0, "Vzz_axis": "along c", "isotope": "43Ca", "quadrupole_coupling_size_MHz": 0.188, "highest_NQR_line_MHz": 0.04}, "Ca2": {"Vzz_1e21_V_per_m2": 0.15, "asymmetry": 0.0, "Vzz_axis": "along c", "isotope": "43Ca", "quadrupole_coupling_size_MHz": 0.15, "highest_NQR_line_MHz": 0.032}}}, "ground_state": {"method": "r²SCAN", "program": "dft", "energy_above_hull_meV_per_atom": 29, "magnetic_order": "none"}, "notes_on_the_results": {"notes": ["At Ca1, a coarser mesh of k-points changes the gradient by 21%.", "At Ca2, a coarser mesh of k-points changes the gradient by 19%.", "At Sr1, Sr2 and Sr3, a coarser mesh of k-points may change the gradient by up to a quarter, or by 0.04 × 10²¹ V/m² where it is small."]}, "run_times": {"this_property": ["r²SCAN single point with electric field gradients (8 atoms, 968 k-points): 12 s on 16 vCPUs (AMD EPYC).", "r²SCAN single point with electric field gradients (8 atoms, 484 k-points): 22 s on 4 vCPUs (AMD EPYC).", "Together these used 4.7 vCPU-minutes."]}}